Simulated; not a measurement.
{"title": "Electromigration barriers: the Si vacancy on TiSi2(010)", "crystal": {"formula": "TiSi2", "structure": "C49", "space group": "Cmcm (63)", "r²SCAN conventional cell's edges in Å, and its angles": [3.527, 13.514, 3.565, 90.0, 90.0, 90.0]}, "face": "An ideal cut, bare and relaxed, with no search for a reconstruction or segregation. It has Si outermost. Of this plane's 5 ideal cuts it's the lowest in r²SCAN, at the exact composition. Those cuts are all between whole layers. A face with only part of its top layer wasn't among them, and can be lower.", "method": "Plane-wave PAW DFT, in a periodic slab of 80 atoms, 9.4 Å thick, with its lowest layers held, about 15 Å of vacuum and a dipole correction, at the perfect crystal's lattice at 0 K, with no spin–orbit coupling or zero-point energy. The learned potential PET-MAD proposed the starting structures, and gives none of the values. Structures and vibrations are r²SCAN's, without spin, with 0.25 eV of Gaussian smearing and k-points about 0.22 Å⁻¹ apart. Energies are single points on an interpolated mesh that is twice as fine, extrapolated from 0.15 eV of smearing to none, each with a search for lower electronic and magnetic states at 0.31 Å⁻¹. PBEsol and RPBE take those structures, scaled to their own volumes of the crystal. The smooth cutoff's middle is 360 eV in r²SCAN and 360 eV in the others. The vibrations of form 2, form 3, form 5, form 4, form 7, the saddle of hop 3, the saddle of hop 5, the saddle of hop 7 and the saddle of hop 8 were run separately, in 29 minutes on an H100, and aren't among its listed runs.", "lab_check": "This method missed its lab check. The main method differed from 11 measured barriers of a metal's own adatom, on faces of Al, Cu, Ir, Rh and W, by 22% on average (9 too high), and gave no value for 1 more. Our limit for passing is 20%. Vacancies, formation energies and compounds' faces are unchecked.", "our_tests": "In r²SCAN, on pure metals, larger slabs moved 47 defects' easiest barriers on average by 5% of their mean size (0.29 eV at most, and 8 by over 10%), their formation energies by 10% (0.22 eV, and 22), and 39 activation energies by 4% (0.28 eV, and 7). Denser k-points moved barriers and activation energies by under 1% on average, and δD's prefactor by up to twofold. Compounds' faces weren't tested so. A search can miss a lower form or route. ", "about": "As this defect travels it carries 1 Si atom the other way. A migration barrier is the highest saddle of the lowest route found on which the defect advances without end, over the lowest form that has the same atoms, which needn't lie on that route. How much it carries depends on its number too, so the activation energy adds its formation energy, with atoms taken from or given to the bulk. That is an effective energy at 300 °C, with the chemical potentials that the bulk's single defects set at the exact composition. δD is its number per area in equilibrium, with its vibrations' entropy, times its diffusion coefficient and an atom's volume, on a terrace with no steps or thermal expansion. Neither δD nor the activation energy is given where it forms for under 0.15 eV in this slab, since a face with so cheap a defect wouldn't stay as it was cut. Rates are from classical harmonic transition-state theory, with the forms in equilibrium with each other, and are poor for barriers under about 0.15 eV. All methods use r²SCAN's vibrations of all the free atoms, in which any mode under 1.0 THz counts as that, but for a saddle's unstable one. Diffusion is that of a walk on the listed hops. A hop with no prefactor of its own takes that of r²SCAN's limiting one, and a form with no vibrations of its own takes the entropy of r²SCAN's lowest. The walk's count of parallel paths can be threefold off. The temperatures stand for a working chip, an accelerated test and the hottest step in making its wiring, at zero pressure. The current's force isn't calculated here. Lengths are in Å, volumes in Å³, charges in e and moments in μB. Bader charges are rough, and are left out where the program found their basins unstable.", "search": {"about": "The potential tried hops of near atoms of either element into an empty site, and of two in a chain where one alone fell back. The defect had to stay within about 5 Å across, with at most three further misplaced atoms or empty sites, and no deeper than 1.6 Å. It sought no saddle over 7 eV. r²SCAN screened the likely hops by single points, and refined the lowest routes by climbing-image elastic bands.", "on the potential": {"forms": 32, "elastic bands": 204}, "in r²SCAN": {"single points": 44, "relaxations": 8, "elastic bands": 8}}, "supercell": [[7.0539, -7.1303, 0.0], [7.0539, 7.1303, 0.0], [0.0, 0.0, 24.0]], "top layers of the clean face, in r²SCAN": {"Si": {"mean Bader charge": -0.21}}, "forms, with energies over each method's lowest": [{"form": 1, "energy, eV": {"r²SCAN": 0.0, "PBEsol": 0.14, "RPBE": 0.0}, "in r²SCAN": {"parts": [{"part": "Si vacancy", "site's depth under the top": 0.1, "neighbours": {"Ti": "2 at 2.65", "Si": "2 at 2.67, 2 at 2.84, 1 at 3.03, 1 at 3.26"}, "neighbours in the perfect cell": {"Si": "4 at 2.51, 2 at 3.08", "Ti": "2 at 2.74"}, "neighbours' mean Bader charges": {"Ti": 1.28, "Si": -0.33}}], "other atoms far off any site, with that distance": [["Si", 1.81], ["Si", 0.69], ["Si", 0.69]], "structure": {"elements, in order": "Si24Ti8Si31Ti16", "positions": [[7.0539, -4.4565, 6.5], [8.8173, -4.4565, 9.0863], [7.0539, -6.239, 9.0942], [3.5269, -0.8913, 6.5], [5.2904, -0.8913, 9.0863], [3.5269, -2.6739, 9.0942], [3.5269, 2.6739, 6.5], [5.2904, 2.6739, 9.0863], [3.5269, 0.8913, 9.0942], [10.5808, -0.8913, 6.5], [12.3443, -0.8913, 9.0863], [10.5808, -2.6739, 9.0942], [7.0539, -0.8913, 6.5], [8.8173, -0.8913, 9.0863], [7.0539, -2.6739, 9.0942], [7.0539, 2.6739, 6.5], [8.8173, 2.6739, 9.0863], [7.0539, 0.8913, 9.0942], [7.0539, 6.239, 6.5], [1.7635, -0.8913, 9.0863], [7.0539, 4.4565, 9.0942], [10.5808, 2.6739, 6.5], [5.2904, -4.4565, 9.0863], [10.5808, 0.8913, 9.0942], [1.7635, 0.8913, 7.1061], [5.2904, -2.6739, 7.1061], [5.2904, 0.8913, 7.1061], [5.2904, 4.4565, 7.1061], [8.8173, -2.6739, 7.1061], [8.8173, 0.8913, 7.1061], [8.8173, 4.4565, 7.1061], [12.3443, 0.8913, 7.1061], [1.7635, 0.8542, 11.6822], [8.8173, -4.4563, 13.1451], [1.764, 0.5502, 16.5499], [5.3064, -2.6875, 11.7487], [5.2905, -0.8912, 13.35], [3.498, -0.9194, 15.8089], [5.1459, -2.5915, 15.9025], [5.2744, 0.9051, 11.7486], [5.2834, 2.674, 13.4213], [1.7655, 2.674, 15.4775], [5.4353, 0.8091, 15.9026], [5.2745, 4.4429, 11.7486], [12.3443, -0.8913, 13.35], [10.5521, -0.8626, 15.8091], [5.4355, 4.5384, 15.9025], [8.8175, -2.6363, 11.6827], [8.8175, -0.9003, 13.3286], [7.0834, -0.8629, 15.8088], [8.818, -2.3324, 16.5501], [8.8174, 0.8849, 11.6857], [8.8175, 2.674, 13.2868], [6.9828, 2.6737, 15.8507], [8.8177, 0.989, 15.8834], [8.8174, 4.4629, 11.6855], [1.7635, -0.8818, 13.328], [7.0839, 6.2101, 15.809], [8.8176, 4.3588, 15.8826], [12.3604, 0.9051, 11.7489], [5.2976, -4.4563, 13.4218], [10.6525, 2.674, 15.8504], [12.2001, 0.8096, 15.9022], [7.0642, -4.4563, 11.0963], [7.0658, -6.2376, 13.9235], [3.5405, -0.8908, 11.078], [3.5016, -2.6741, 13.7546], [3.5167, 2.674, 11.0962], [3.5151, 0.8931, 13.9232], [10.5944, -0.8917, 11.078], [10.5691, -2.6754, 13.9238], [7.0404, -0.8917, 11.0781], [7.0658, -2.6753, 13.9235], [7.0423, 2.6739, 11.0678], [7.0794, 0.8919, 13.7547], [7.0404, 6.2396, 11.078], [7.0794, 4.4561, 13.7544], [10.5925, 2.6739, 11.0678], [10.5555, 0.892, 13.7547]]}}}, {"form": 2, "energy, eV": {"r²SCAN": 0.04, "PBEsol": 0.26, "RPBE": 0.07}, "in r²SCAN": {"parts": [{"part": "Si vacancy", "site's depth under the top": 0.1}], "other atoms far off any site, with that distance": [["Si", 1.82], ["Si", 1.62]], "its vibrations' entropy over form 1's, in k": -0.1, "its share of these defects at 300 °C": 0.36}}, {"form": 3, "energy, eV": {"r²SCAN": 0.07, "PBEsol": 0.28, "RPBE": 0.09}, "in r²SCAN": {"parts": [{"part": "Si vacancy", "site's depth under the top": 0.0}], "other atoms far off any site, with that distance": [["Si", 1.85], ["Si", 1.61]], "its vibrations' entropy over form 1's, in k": 0.2, "its share of these defects at 300 °C": 0.24}}, {"form": 4, "energy, eV": {"r²SCAN": 0.14, "PBEsol": 0.35, "RPBE": 0.11}, "in r²SCAN": {"parts": [{"part": "Si vacancy", "site's depth under the top": 0.0}, {"part": "Si vacancy", "site's depth under the top": 0.1}, {"part": "Si adatom", "height over the top": 1.08, "straight beneath": "Ti, 3.1 down", "neighbours": {"Si": "3 at 2.33"}}], "the parts' distances from each other": [2.51, 2.13, 4.17], "other atoms far off any site, with that distance": [["Si", 0.7]], "its vibrations' entropy over form 1's, in k": -1.0, "its share of these defects at 300 °C": 0.02}}, {"form": 5, "energy, eV": {"r²SCAN": 0.16, "RPBE": 0.12}, "in r²SCAN": {"parts": [{"part": "Si vacancy", "site's depth under the top": 0.1}, {"part": "Si vacancy", "site's depth under the top": 0.0}, {"part": "Si adatom", "height over the top": 1.17, "straight beneath": "Ti, 3.1 down", "neighbours": {"Si": "3 at 2.32"}}], "the parts' distances from each other": [2.51, 2.25, 4.23], "its vibrations' entropy over form 1's, in k": 0.0, "its share of these defects at 300 °C": 0.04}}, {"form": 6, "energy, eV": {"r²SCAN": 0.16, "PBEsol": 0.28, "RPBE": 0.14}, "in r²SCAN": {"parts": [{"part": "Si vacancy", "site's depth under the top": 0.0}], "other atoms far off any site, with that distance": [["Si", 1.81], ["Si", 0.77], ["Si", 0.77]]}}, {"form": 7, "energy, eV": {"r²SCAN": 0.28, "PBEsol": 0.0, "RPBE": 0.18}, "in r²SCAN": {"parts": [{"part": "Si vacancy", "site's depth under the top": 0.0}], "its vibrations' entropy over form 1's, in k": 5.0, "its share of these defects at 300 °C": 0.11}}, {"form": 8, "energy, eV": {"r²SCAN": 0.36, "PBEsol": 0.14}, "in r²SCAN": {"parts": [{"part": "Si vacancy", "site's depth under the top": 0.1}]}}], "hops, with energies likewise": [{"hop": 1, "from form": 4, "to form": 2, "moves": ["Si goes 1.47 Å, from Si's site to off the sites"], "saddle, eV": {"r²SCAN": 0.21, "PBEsol": 0.44, "RPBE": 0.2}}, {"hop": 2, "from form": 3, "to form": 5, "moves": ["Si goes 1.65 Å, from off the sites to Si's site"], "saddle, eV": {"r²SCAN": 0.28, "PBEsol": 0.52, "RPBE": 0.26}}, {"hop": 3, "from form": 2, "to form": 1, "moves": ["Si goes 1.67 Å, from off the sites to Si's site"], "saddle, eV": {"r²SCAN": 0.53, "PBEsol": 0.61, "RPBE": 0.47}, "r²SCAN Vineyard prefactor from form 1, THz": 8.9}, {"hop": 4, "from form": 8, "to form": 1, "moves": ["Si goes 1.79 Å, from Si's site to off the sites"], "saddle, eV": {"r²SCAN": 0.55, "PBEsol": 0.48, "RPBE": 0.46}, "r²SCAN Vineyard prefactor from form 1, THz": 41.0}, {"hop": 5, "from form": 8, "to form": 4, "moves": ["Si goes 2.02 Å, from Si's site to off the sites"], "saddle, eV": {"r²SCAN": 0.67, "PBEsol": 0.53, "RPBE": 0.55}, "r²SCAN Vineyard prefactor from form 1, THz": 23.0}, {"hop": 6, "from form": 7, "to form": 6, "moves": ["Si goes 1.82 Å, from Si's site to off the sites"], "saddle, eV": {"r²SCAN": 0.69, "PBEsol": 0.6, "RPBE": 0.59}, "r²SCAN Vineyard prefactor from form 1, THz": 51.0}, {"hop": 7, "from form": 5, "to form": 7, "moves": ["Si goes 2.21 Å, from off the sites to Si's site"], "saddle, eV": {"r²SCAN": 0.7, "PBEsol": 0.56, "RPBE": 0.57}, "r²SCAN Vineyard prefactor from form 1, THz": 23.0}, {"hop": 8, "from form": 6, "to form": 3, "moves": ["Si goes 1.75 Å, from Si's site to off the sites"], "saddle, eV": {"r²SCAN": 0.71, "PBEsol": 0.77, "RPBE": 0.62}, "r²SCAN Vineyard prefactor from form 1, THz": 17.0}], "directions": {"along [100]": {"the hops in one period of r²SCAN's route, each in some orientation and sense": [4, 4], "limiting hop": {"r²SCAN": 4, "PBEsol": 4, "RPBE": 4}, "migration barrier, eV": {"r²SCAN": 0.55, "PBEsol": 0.48, "RPBE": 0.46, "spread": "0.09 eV, or 18% of their mean size"}, "activation energy, with its formation, eV": {"r²SCAN": 0.83, "PBEsol": 1.11, "RPBE": 0.78, "spread": "0.33 eV, or 36% of their mean size"}, "rates": {"r²SCAN unstable mode, i THz": 3.6, "r²SCAN Vineyard prefactor from form 1, in the fixed cell, THz": 41.0, "prefactor in a method with another limiting hop or lowest form, from r²SCAN's vibrations of those, as used, THz": {"PBEsol": 0.29}, "log10 of the passages over one such saddle each way, per second, over the number of defects in the lowest form": {"100 °C": {"r²SCAN": 6.1, "PBEsol": 5.0, "RPBE": 7.3, "spread": 2.3}, "300 °C": {"r²SCAN": 8.7, "PBEsol": 7.3, "RPBE": 9.5, "spread": 2.2}, "400 °C": {"r²SCAN": 9.5, "PBEsol": 7.9, "RPBE": 10.1, "spread": 2.2}}}, "log10 of the defect's own diffusion coefficient at 300 °C, in cm²/s": {"r²SCAN": -7.1, "PBEsol": -7.9, "RPBE": -6.5}, "log10 of δD, in cm³/s": {"100 °C": {"r²SCAN": -23.3, "PBEsol": -27.2, "RPBE": -22.7, "spread": 4.5}, "300 °C": {"r²SCAN": -19.4, "PBEsol": -21.9, "RPBE": -19.0, "spread": 2.9}, "400 °C": {"r²SCAN": -18.3, "PBEsol": -20.5, "RPBE": -17.9, "spread": 2.6}}, "limiting saddle, in r²SCAN": {"moving atoms": [{"element": "Si", "off the straight line": 0.03, "neighbours": {"Si": "2 at 2.42, 1 at 2.66, 2 at 3.00", "Ti": "2 at 2.66"}, "Bader charge": -0.29}], "structure": {"elements, in order": "Si24Ti8Si31Ti16", "positions": [[7.0539, -4.4565, 6.5], [8.8173, -4.4565, 9.0863], [7.0539, -6.239, 9.0942], [3.5269, -0.8913, 6.5], [5.2904, -0.8913, 9.0863], [3.5269, -2.6739, 9.0942], [3.5269, 2.6739, 6.5], [5.2904, 2.6739, 9.0863], [3.5269, 0.8913, 9.0942], [10.5808, -0.8913, 6.5], [12.3443, -0.8913, 9.0863], [10.5808, -2.6739, 9.0942], [7.0539, -0.8913, 6.5], [8.8173, -0.8913, 9.0863], [7.0539, -2.6739, 9.0942], [7.0539, 2.6739, 6.5], [8.8173, 2.6739, 9.0863], [7.0539, 0.8913, 9.0942], [7.0539, 6.239, 6.5], [1.7635, -0.8913, 9.0863], [7.0539, 4.4565, 9.0942], [10.5808, 2.6739, 6.5], [5.2904, -4.4565, 9.0863], [10.5808, 0.8913, 9.0942], [1.7635, 0.8913, 7.1061], [5.2904, -2.6739, 7.1061], [5.2904, 0.8913, 7.1061], [5.2904, 4.4565, 7.1061], [8.8173, -2.6739, 7.1061], [8.8173, 0.8913, 7.1061], [8.8173, 4.4565, 7.1061], [12.3443, 0.8913, 7.1061], [1.7622, 0.9021, 11.7681], [8.801, -4.4564, 13.4257], [1.9576, 0.6092, 16.393], [5.3028, -2.7031, 11.7482], [5.2892, -0.8966, 13.3124], [3.5739, -0.9567, 15.7959], [5.1946, -2.656, 15.8862], [5.2828, 0.8836, 11.6855], [5.2807, 2.6738, 13.2898], [3.0409, 2.6733, 15.7507], [5.41, 0.8395, 15.8798], [5.2828, 4.464, 11.6854], [12.3431, -0.8861, 13.312], [10.6277, -0.8262, 15.7965], [5.4111, 4.5093, 15.8803], [8.8161, -2.6846, 11.7683], [8.8152, -0.8827, 13.341], [7.1163, -0.8626, 15.805], [9.0111, -2.393, 16.3903], [8.815, 0.8859, 11.6888], [8.8071, 2.6737, 13.3], [6.9994, 2.674, 15.8641], [8.7932, 0.9668, 15.8721], [8.815, 4.4616, 11.6887], [1.7612, -0.9, 13.3406], [7.1172, 6.2111, 15.8045], [8.7932, 4.3807, 15.8725], [12.3566, 0.9206, 11.7481], [5.3136, -4.4565, 13.4753], [10.6228, 2.6739, 15.8698], [12.2485, 0.8732, 15.8859], [7.0633, -4.4564, 11.1067], [7.0397, -6.2838, 13.9053], [3.5288, -0.8894, 11.0741], [3.5023, -2.6853, 13.7569], [3.5189, 2.6738, 11.0915], [3.5574, 0.8673, 13.8627], [10.5827, -0.8932, 11.0741], [10.6114, -2.6499, 13.8628], [7.0541, -0.9039, 11.076], [7.0398, -2.6289, 13.9059], [7.0465, 2.6738, 11.0622], [7.0512, 0.9045, 13.7452], [7.054, 6.2516, 11.0759], [7.0513, 4.443, 13.745], [10.5844, 2.6738, 11.062], [10.5562, 0.9026, 13.7571]]}}}, "across [100]": {"the hops in one period of r²SCAN's route, each in some orientation and sense": [6, 6], "limiting hop": {"r²SCAN": 6, "PBEsol": 6, "RPBE": 6}, "migration barrier, eV": {"r²SCAN": 0.69, "PBEsol": 0.6, "RPBE": 0.59, "spread": "0.10 eV, or 16% of their mean size"}, "form 1 isn't on this route, whose barrier from its own lowest form is, in eV": {"r²SCAN": 0.53, "PBEsol": 0.6, "RPBE": 0.45}, "activation energy, with its formation, eV": {"r²SCAN": 0.96, "PBEsol": 1.23, "RPBE": 0.91, "spread": "0.32 eV, or 31% of their mean size"}, "rates": {"r²SCAN unstable mode, i THz": 3.8, "r²SCAN Vineyard prefactor from form 1, in the fixed cell, THz": 51.0, "prefactor in a method with another limiting hop or lowest form, from r²SCAN's vibrations of those, as used, THz": {"PBEsol": 0.35}, "log10 of the passages over one such saddle each way, per second, over the number of defects in the lowest form": {"100 °C": {"r²SCAN": 4.4, "PBEsol": 3.5, "RPBE": 5.8, "spread": 2.3}, "300 °C": {"r²SCAN": 7.7, "PBEsol": 6.3, "RPBE": 8.5, "spread": 2.2}, "400 °C": {"r²SCAN": 8.6, "PBEsol": 7.1, "RPBE": 9.3, "spread": 2.2}}}, "log10 of the defect's own diffusion coefficient at 300 °C, in cm²/s": {"r²SCAN": -8.1, "PBEsol": -8.9, "RPBE": -7.4}, "log10 of δD, in cm³/s": {"100 °C": {"r²SCAN": -24.9, "PBEsol": -28.7, "RPBE": -24.2, "spread": 4.5}, "300 °C": {"r²SCAN": -20.4, "PBEsol": -22.9, "RPBE": -19.9, "spread": 3.0}, "400 °C": {"r²SCAN": -19.1, "PBEsol": -21.3, "RPBE": -18.7, "spread": 2.6}}, "limiting saddle, in r²SCAN": {"moving atoms": [{"element": "Si", "off the straight line": 0.14, "neighbours": {"Si": "1 at 2.34, 1 at 2.42, 1 at 2.63, 1 at 2.96", "Ti": "1 at 2.60, 1 at 2.81"}, "Bader charge": -0.29}], "structure": {"elements, in order": "Si24Ti8Si31Ti16", "positions": [[7.0539, -4.4565, 6.5], [8.8173, -4.4565, 9.0863], [7.0539, -6.239, 9.0942], [3.5269, -0.8913, 6.5], [5.2904, -0.8913, 9.0863], [3.5269, -2.6739, 9.0942], [3.5269, 2.6739, 6.5], [5.2904, 2.6739, 9.0863], [3.5269, 0.8913, 9.0942], [10.5808, -0.8913, 6.5], [12.3443, -0.8913, 9.0863], [10.5808, -2.6739, 9.0942], [7.0539, -0.8913, 6.5], [8.8173, -0.8913, 9.0863], [7.0539, -2.6739, 9.0942], [7.0539, 2.6739, 6.5], [8.8173, 2.6739, 9.0863], [7.0539, 0.8913, 9.0942], [7.0539, 6.239, 6.5], [1.7635, -0.8913, 9.0863], [7.0539, 4.4565, 9.0942], [10.5808, 2.6739, 6.5], [5.2904, -4.4565, 9.0863], [10.5808, 0.8913, 9.0942], [1.7635, 0.8913, 7.1061], [5.2904, -2.6739, 7.1061], [5.2904, 0.8913, 7.1061], [5.2904, 4.4565, 7.1061], [8.8173, -2.6739, 7.1061], [8.8173, 0.8913, 7.1061], [8.8173, 4.4565, 7.1061], [12.3443, 0.8913, 7.1061], [1.7678, 0.8661, 11.7747], [8.8381, -4.4553, 13.3622], [6.6167, -4.254, 16.6149], [5.3032, -2.6745, 11.682], [5.2807, -0.8983, 13.3044], [3.5132, -0.9706, 15.8454], [5.2025, -2.6036, 15.8085], [5.2766, 0.8922, 11.7065], [5.2709, 2.6785, 13.3156], [3.713, 2.7438, 15.8684], [5.3335, 0.8568, 15.9225], [5.2823, 4.4594, 11.6949], [12.3669, -0.8841, 13.3159], [10.7213, -0.7295, 15.9151], [5.3029, 4.4834, 15.9216], [8.8151, -2.6729, 11.7369], [8.8047, -0.8802, 13.326], [7.0674, -0.8586, 15.8054], [8.6786, -3.3417, 15.741], [8.8116, 0.9025, 11.7087], [8.8091, 2.6623, 13.3665], [7.1, 2.6302, 15.9529], [8.8233, 0.8323, 15.9654], [8.8076, 4.4649, 11.7357], [1.7517, -0.8921, 13.4502], [7.0235, 6.1727, 15.7525], [8.7871, 4.4899, 15.9648], [12.3628, 0.8868, 11.6997], [5.2949, -4.4576, 13.3067], [10.4821, 2.6815, 15.7755], [12.3688, 0.982, 15.8243], [7.0753, -4.4591, 11.089], [7.0328, -6.244, 13.8453], [3.5232, -0.8951, 11.0807], [3.5194, -2.6922, 13.7416], [3.5122, 2.6714, 11.0898], [3.5711, 0.8745, 13.8826], [10.5813, -0.8902, 11.0784], [10.6026, -2.6131, 13.8295], [7.0537, -0.8929, 11.0742], [7.036, -2.6588, 13.8495], [7.0472, 2.6744, 11.0795], [7.0428, 0.8859, 13.7778], [7.0585, 6.2353, 11.076], [7.0363, 4.4231, 13.7766], [10.5852, 2.6764, 11.0807], [10.5855, 0.8979, 13.7575]]}}}}, "for reference, copper's vacancy on (111), calculated alike": {"migration barrier, eV": {"r²SCAN": 0.74, "PBEsol": 0.75}, "activation energy, with its formation, eV": {"r²SCAN": 1.61, "PBEsol": 1.68, "RPBE": 1.35}}, "doubts": ["Some of these results are doubtful; see the notes after them."], "notes_on_the_results": {"doubts": ["In r²SCAN the Si adatom on (010) forms for under 0.15 eV, so in equilibrium this face wouldn't stay as it was cut."]}, "run_times": ["r²SCAN relaxation of the crystal, and its stresses in each functional, in the DFT code (6 atoms): 96 s on 16 vCPUs (AMD EPYC).", "r²SCAN relaxation of the clean face in the DFT code (10 atoms): 14 s on 16 vCPUs (AMD EPYC).", "r²SCAN relaxation (80 atoms): 13 s on 16 vCPUs (Intel Xeon).", "r²SCAN single point, with a search for lower electronic states, in the DFT code (80 atoms): 18 s on one H100.", "PBEsol single point, with a search for lower electronic states, in the DFT code, 17 runs (79 to 80 atoms): 74 to 206 s each on 16 vCPUs (AMD EPYC, AMD EPYC 9755, AMD EPYC 9R45, Intel Xeon, Intel Xeon 6975P-C, Intel Xeon Platinum 8488C).", "RPBE single point, with a search for lower electronic states, in the DFT code, 17 runs (79 to 80 atoms): 74 to 211 s each on 16 vCPUs (AMD EPYC, AMD EPYC 9755, AMD EPYC 9R45, Intel Xeon, Intel Xeon 6975P-C, Intel Xeon Platinum 8488C).", "r²SCAN vibrations in the DFT code (80 atoms): 632 s on 16 vCPUs (Intel Xeon).", "search for forms and paths on a learned potential (79 atoms): 1,103 s on 16 vCPUs (Intel Xeon).", "r²SCAN single points on proposed structures in the DFT code, 8 runs (79 atoms): 10 to 17 s each on one H100.", "r²SCAN relaxation, 8 runs (79 atoms): 10 to 18 s each on one H100.", "r²SCAN climbing-image elastic band in the DFT code, 4 runs (79 atoms): 20 to 28 s each on one H100.", "r²SCAN climbing-image elastic band in the DFT code, 4 runs (79 atoms): 298 to 461 s each on 16 vCPUs (Intel Xeon, Intel Xeon 6975P-C).", "r²SCAN single point, with a search for lower electronic states, in the DFT code, 16 runs (79 atoms): 157 to 368 s each on 16 vCPUs (AMD EPYC, AMD EPYC 9755, Intel Xeon, Intel Xeon 6975P-C, Intel Xeon Platinum 8488C).", "r²SCAN vibrations, for some of the atoms, in the DFT code, 6 runs (79 atoms): 35 to 75 s each on one H100.", "r²SCAN vibrations, for some of the atoms, in the DFT code (79 atoms): 3,775 s on 16 vCPUs (Intel Xeon 6975P-C)."]}